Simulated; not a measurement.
{"formula": "Zr3Co7Ni2", "space_group": "R-3m", "property": "electric field gradients and quadrupole couplings", "method": {"name": "r²SCAN", "program": "our DFT code", "known_error": "In our tests on 74 crystals, none a known magnet or with a U, 83 quadrupole couplings lay typically 10% from the measured ones, but small ones can be far off, and in four salts with nearly degenerate d orbitals Fe's Mössbauer splittings were mostly 1.6 to 3 times too large."}, "notes": ["The gradients are for atoms at rest. Vzz is the tensor's principal value of largest size. A coupling is the size of eQVzz/h, for the isotope's tabulated quadrupole moment Q (Stone, IAEA, INDC(NDS)-0833, 2021). A site's number counts its element's sites in the structure's order.", "The gradient at Ni is less sure than the known error says. In our repeats of gradients over 0.3 × 10²¹ V/m² that passed our other checks, our DFT code's and VASP's sizes differed by over a quarter at 17 of 48 sites of Ni and 12 of 44 of Ir, against 4% of all others.", "The gradients are those of the magnetic state, whose order, uneven filling of the orbitals or slight distortion can give a site a gradient or an asymmetry that the structure's symmetry forbids. Where it makes a site's atoms differ, the largest is given. An NQR line leaves out the hyperfine field of that order, which would split it.", "The remaining notes are on the crystal's structure and ground state.", "r²SCAN puts the magnetic metals Cr, Fe and Co too low in energy beside many of their compounds, so one that has been made can seem unstable, most of all where that element is among its competing phases.", "r²SCAN can give a metal moments that are too large, or that the real one lacks, and can choose the wrong order."], "caution": "Some of these results are doubtful; see the notes after them.", "values": {"sites": {"Zr1": {"Vzz_1e21_V_per_m2": 5.84, "asymmetry": 0.0, "isotope": "91Zr", "quadrupole_coupling_size_MHz": 24.9, "highest_NQR_line_MHz": 7.46}, "Zr2": {"Vzz_1e21_V_per_m2": 0.68, "asymmetry": 0.0, "isotope": "91Zr", "quadrupole_coupling_size_MHz": 2.88, "highest_NQR_line_MHz": 0.864}, "Co1": {"Vzz_1e21_V_per_m2": -2.49, "asymmetry": 0.0, "Vzz_axis": "along c", "isotope": "59Co", "quadrupole_coupling_size_MHz": 25.3, "highest_NQR_line_MHz": 5.43}, "Co2": {"Vzz_1e21_V_per_m2": -1.68, "asymmetry": 0.07, "Vzz_axis": "along its bonds to Co and Ni", "isotope": "59Co", "quadrupole_coupling_size_MHz": 17.1, "highest_NQR_line_MHz": 3.65}, "Ni": {"Vzz_1e21_V_per_m2": -0.95, "asymmetry": 0.0, "isotope": "61Ni", "quadrupole_coupling_size_MHz": 3.74, "highest_NQR_line_MHz": 1.87}}}, "structure": {"cell": {"a": 4.735, "c": 24.714}, "sites": [["Zr", "3a", 0, 0, 0], ["Zr", "6c", 0, 0, 0.1369], ["Co", "3b", 0, 0, 0.5], ["Co", "18h", 0.1667, 0.8333, 0.2518], ["Ni", "6c", 0, 0, 0.3332]], "relaxed_in": "r²SCAN", "starting_structure": "a calculated one from the Alexandria database"}, "ground_state": {"method": "r²SCAN", "program": "our DFT code", "energy_above_hull_meV_per_atom": 37, "magnetic_order": "ferromagnetic"}, "notes_on_the_results": {"notes": ["By Löwdin's projections, Co1's d orbitals hold 7.80 electrons, and dxy + dx²−y² − (dxz + dyz)/2 − dz² is +0.11, with z along the axis of Vzz; Co2's d orbitals hold 7.79 electrons, and dxy + dx²−y² − (dxz + dyz)/2 − dz² is +0.03, with z along the axis of Vzz. These counts move charge from anions to cations, so they compare only between sites with like neighbours, and to about 0.03 electron. A positive imbalance makes Vzz more positive, but uneven p orbitals, which aren't counted, often outweigh it.", "At Zr1, Zr2 and Ni, a coarser mesh of k-points may change the gradient by up to a quarter, or by 0.04 × 10²¹ V/m² where it is small."]}, "run_times": {"this_property": ["Our DFT code, r²SCAN single point with electric field gradients, 2 runs (12 atoms, spin-polarised): 40 s (578 k-points) and 60 s (1,323 k-points) on 16 vCPUs (AMD EPYC).", "Our DFT code, r²SCAN single point (12 atoms, 578 k-points, spin-polarised): 55 s on 16 vCPUs (AMD EPYC).", "Together these used 41 vCPU-minutes."]}}